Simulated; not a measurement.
{"formula": "PbBeF4", "space_group": "Pnma", "property": "surface energy and band edges", "of": {"face": "(1 0 0)", "termination": "Pb, with F at 0.37 Å beneath it as cut"}, "method": {"name": "r²SCAN+rVV10 on a slab, with HSE06 for the band edges that are marked so", "program": "dft", "known_error": "In our tests on ten faces, ionisation energies were on average 0.4 eV off in HSE06 and 0.8 in r²SCAN, and up to 1.1 and 1.7 too low (MgO), and seven faces' affinities 0.3 and 0.4 eV off on average, and up to 0.9 and 1.2; the surface energy is untested."}, "notes": ["The band edges are the crystal's own, and leave out the face's states in the gap.", "Layers, chains or molecules can stay where the learned potential left them, with forces under the limit, so the outer atoms' moves are unsure.", "The cut parts a slightly buckled plane of atoms, and a face that ends in the whole plane can have very different values.", "The cut breaks only long contacts, 21.4 Pb–F (2.90 to 2.91 Å) per nm², for the two new faces together.", "The slab is bare and stoichiometric. A learned potential (PET-OMat) chose its cut and starting positions, from which r²SCAN+rVV10 relaxed it, with its middle held. A reconstruction may have been missed.", "The remaining notes are on the crystal's structure and ground state.", "Without spin–orbit coupling, the gap in r²SCAN+rVV10 of a halide of Tl or Pb is typically about 10% too narrow.", "With spin–orbit coupling a gap in r²SCAN+rVV10 is usually too narrow, so it needn't be nearer the real one than the gap without."], "caution": "Some of these results are doubtful; see the notes after them.", "structure": {"cell": {"a": 8.736, "b": 5.334, "c": 6.996}, "sites": [["Pb", "4c", 0.2428, 0.25, 0.2512], ["Be", "4c", 0.0584, 0.25, 0.764], ["F", "4c", 0.1328, 0.25, 0.5622], ["F", "4c", 0.2003, 0.25, 0.9021], ["F", "8d", -0.0329, 0.0091, 0.7954]], "relaxed_in": "r²SCAN+rVV10", "starting_structure": "a calculated one from the Materials Project", "slab": {"atoms": 72, "thickness_A": 26.2, "surface_cell": {"a": 5.33, "b": 7.0, "gamma": 90.0}}}, "values": {"surface_energy_J_per_m2": null, "ionisation_energy_eV": 6.53, "electron_affinity_eV": 0.74, "ionisation_energy_hse06_eV": 7.06, "electron_affinity_hse06_eV": 0.35, "gap_at_face_eV": 4.82, "empty_surface_states_below_conduction_bottom_eV": 0.97, "tensile_surface_stress_averaged_over_directions_N_per_m": -0.1, "outer_atoms_move_out_from_slab_middle_A": {"Pb": -0.05}}, "ground_state": {"method": "r²SCAN+rVV10", "program": "dft", "energy_above_hull_meV_per_atom": 58, "magnetic_order": "none"}, "notes_on_the_results": {"notes": ["Relaxed in a learned potential, the crystal would itself distort in this face's cell. That may have lowered the surface energy by up to 0.08 J/m², so it isn't given as a value. The slab's free planes may have distorted too, so its other values are less sure.", "The surface stress isn't converged with thickness: a thinner slab gives 0.1 N/m.", "The values leave out spin–orbit coupling, which takes the crystal's gap from 5.79 to 5.35 eV, and can move both band edges.", "The remaining notes are on the crystal's structure and ground state.", "The crystal's relaxation moved far from the starting structure.", "The crystal lies 58 meV per atom above another structure of this formula, one built by analogy with a form of SrBeF₄, in space group P2_1/c."]}, "run_times": {"this_property": ["The learned potential PET-OMat, first guess at the structure, which DFT may not use (24 atoms): 9 s on 4 vCPUs (Intel Xeon).", "The learned potential PET-OMat, screening and relaxations of candidate slabs, 3 runs (at most 128 atoms): from 3.3 min (1 face) to 14 min (13 faces) on 16 vCPUs, summing to 21 min.", "r²SCAN+rVV10 relaxation in a fixed cell, 10 runs (cell with vacuum): from 44 s (72 atoms, 9 k-points, 7 steps) to 4.5 min (144 atoms, 6 k-points, 17 steps) on 16 vCPUs (Intel Xeon), summing to 23 min.", "r²SCAN+rVV10 single point, 10 runs (cell with vacuum): from 30 s (72 atoms, 6 k-points) to 1.9 min (120 atoms, 6 k-points) on 16 vCPUs (Intel Xeon), summing to 9.5 min.", "r²SCAN+rVV10 single point, 4 runs: from 19 s (24 atoms, 48 k-points) to 64 s (48 atoms, 6 k-points, cell with vacuum) on 4 vCPUs (Intel Xeon), summing to 2.0 min.", "r²SCAN+rVV10 single point with band energies, 5 runs (cell with vacuum): from 83 s (72 atoms, 12 k-points, bands at 22 k-points) to 3.9 min (144 atoms, 6 k-points, bands at 14 k-points) on 16 vCPUs (Intel Xeon), summing to 13 min.", "r²SCAN+rVV10 single point with band energies (24 atoms, 24 k-points, bands at 1 k-point): 14 s on 4 vCPUs (Intel Xeon).", "HSE06 single point with band energies (24 atoms, 24 k-points, bands at 2 k-points): 21 s on 16 vCPUs (Intel Xeon).", "HSE06 single point (48 atoms, 6 k-points, cell with vacuum): 98 s on 16 vCPUs (Intel Xeon).", "Together these used 19 vCPU-hours.", "These runs were for 5 cuts of its faces together."]}}